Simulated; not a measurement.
{"molecule": "Nb(OEt)5", "what": "How pentaethoxoniobium ionises, takes up an electron and breaks into ions, in the gas", "formula": "C10H25NbO5", "ligands": {"OEt": "ethoxo"}, "about": "Each species is calculated as one molecule in vacuum, in its lowest form found. Molecules are chosen to fill series, and some have never been made.", "series": ["The ions of NbX5, in the gas", "The ions of Nb(OEt)ₙ, in the gas", "Ions by the loss of X from NbX5, in the gas", "Ions by the loss of OEt from Nb(OEt)ₙ, in the gas"], "method": {"program": "PySCF 2.15.1, with density fitting. Our own code converges most of its orbitals, by direct minimisation, moves the atoms, and does some of its sums in a faster order.", "structures": "Relaxed in ωB97X-D3(BJ) and def2-TZVP (def2-SVP on C and H past 12 atoms), with core potentials beyond Kr, and with diffuse s and p functions for an anion. Differences of its forces gave the harmonic vibrations. Hirshfeld's charges and spins rest on spherical, spin-restricted Hartree–Fock atoms in their ground configurations, with fractional fillings.", "search": "A neutral's shapes, conformers and spins were searched with the learned potential OrbMol-v2, and then with DFT. Each ion was relaxed in its likely spins, first in def2-SVP, from the neutral's structure, from forms that the potential proposed and, with up to 8 atoms, from stretched and bent ones. It's the lowest form that any start reached, even if its bonds changed. Other isomers weren't searched for, and may lie lower.", "energies": "Differences of single points on those structures, with all electrons and scalar relativity (X2C), in x2c-TZVPPall with diffuse s, p and d functions (on H, x2c-TZVPall with a diffuse s). Each electronic state is the lowest found in ωB97X-D3(BJ), and the other methods start from it. Open shells are unrestricted, and so is a singlet where that was found to lower it. The main method is ωB97M-V, whose VV10 term is added after convergence, and B2GP-PLYP is a double hybrid. Each species has the spin that is lowest in ωB97M-V, unless all three other functionals put another lower. PBE0, and r²SCAN more so, tend to spread a hole or an extra electron too widely, which makes such ions too stable. An anion counts only if it holds its electron, in ωB97M-V and at its own structure, since the energy of one that doesn't depends on the basis.", "shared_terms": "Every method's value includes the same spin–orbit shift, from two-component X2C with Boettger's screening, in a split-valence basis, with 30% exact and 70% non-collinear Slater exchange, whose spin part is scaled where a transition metal's spin would otherwise change. In tests that scaling itself lowered a state by up to 0.14 eV (2% of an ionisation energy), and which states had it isn't recorded. The shift can also miss much of a degenerate level's lowering, which matters most in small radicals of heavy metals. Adiabatic values and thresholds are for 0 K, with the same unscaled zero-point energies. Vertical ones have none. An affinity is positive where the anion lies below the neutral.", "neutrals_whose_search_was_refined_in_PBE0-D3(BJ)_in_dft": ["Nb(OEt)5", "Nb(OEt)4", "OEt"]}, "checks_against_measurements": ["On 24 measured vertical ionisation energies of transition metals' compounds (d⁰ and d¹⁰ halides and oxides, metallocenes and two carbonyls), ωB97M-V is off by a mean of 0.22 eV (2.3%), which passes the limit of 5% that was set beforehand, as do its trends. It had no case like this one, so this counts as unchecked.", "On 23 measured adiabatic ionisation energies of transition metals' compounds (small oxides, carbonyls, Cp compounds and three monofluorides), ωB97M-V is off by a mean of 0.22 eV (2.9%), which passes the limit of 5% that was set beforehand, as do its trends. It had no case like this one, so this counts as unchecked.", "On 36 measured adiabatic electron affinities of transition metals' compounds (mostly oxides and carbonyls, with only two halides), ωB97M-V is off by a mean of 0.20 eV (9.8%), which passes the limit of 12% that was set beforehand, as do its trends. It had no case like this one, so this counts as unchecked.", "On 14 measured vertical detachment energies (two thirds of them of metal halides' closed-shell anions), ωB97M-V is off by a mean of 0.13 eV (2.7%), but that is too few to judge. It gave no value for 1 more. Its mean signed error is -2.0%, and its largest is 0.22 eV. Its differences between related molecules are 17% off, and 5 of the 5 that are clearly not zero have the right sign. The other methods' mean errors are PBE0-D3(BJ) 11.1% on 14, r²SCAN-D4 15.0% on 14, B2GP-PLYP-D3(BJ) 5.4% on 14, CCSD(T) 1.2% on 14.", "On 16 measured thresholds of dissociative ionisation (of halomethanes, three hydrides and three carbonyls), ωB97M-V is off by a mean of 0.25 eV (2.1%), which passes the limit of 3% that was set beforehand, as do its trends. It had no case like this one, so this counts as unchecked.", "Vertical affinities and the other thresholds have no check of their own."], "check_of_the_search": "120 of these molecules, of up to 25 atoms, were drawn at random and calculated again from other starts, with twice the search. Of 63 main-group ones, 59 kept their ionisation energies and adiabatic affinity within 0.05 eV (about 0.5% of an ionisation energy), and in 1 a value changed by over 0.2 eV or only one search found the ion. Of 57 with a transition metal, 54 kept their ionisation energies and adiabatic affinity within 0.05 eV (about 0.5% of an ionisation energy), and in none a value changed by over 0.2 eV or only one search found the ion.", "check_in_a_second_code": "Psi4 1.11 repeated ωB97M-V's single points for 56 small molecules drawn at random, from its own first guess and with no search for the electronic state. Of 99 adiabatic ionisation energies and affinities, 88 agree within 0.02 eV (about 0.2% of an ionisation energy, or 1% of an affinity), and 9 differ by over 0.1 eV. In 8 of those Psi4's total energies are the higher, as they would be if it stopped in a higher state. The median difference is 0.3 meV. ", "doubts": ["Some of these results are doubtful; see the notes after them."], "ionisation": {"vertical_ionisation_energy": {"eV": {"ωB97M-V": 9.47, "PBE0-D3(BJ)": 8.96, "r²SCAN-D4": 8.48, "B2GP-PLYP-D3(BJ)": 9.49}, "agreement": "They agree on its sign, and span 1.01 eV (11% of ωB97M-V's).", "of_which_eV": {"spin–orbit": 0.0}}, "adiabatic_ionisation_energy": {"eV": {"ωB97M-V": 7.97, "PBE0-D3(BJ)": 7.81, "r²SCAN-D4": 7.78, "B2GP-PLYP-D3(BJ)": 8.0}, "agreement": "They agree on its sign, and span 0.22 eV (3% of ωB97M-V's).", "of_which_eV": {"zero-point": -0.09, "spin–orbit": 0.0}}, "the_ion's_relaxation_from_the_neutral's_structure_in_ωB97M-V_eV": -1.42, "the_orbital_that_is_emptied_in_ωB97M-V": {"percent_on": {"O 2p": 77, "H 1s": 10, "C 2p": 10}, "rms_radius_Å": 2.0, "without_that_electron_it_is_a": "doublet"}}, "attachment": {"adiabatic_electron_affinity": {"eV": {"ωB97M-V": 0.73, "PBE0-D3(BJ)": 0.54, "r²SCAN-D4": 0.4, "B2GP-PLYP-D3(BJ)": 0.43}, "agreement": "They agree on its sign, and span 0.33 eV (45% of ωB97M-V's).", "of_which_eV": {"zero-point": 0.1, "spin–orbit": 0.0}}, "anion's_vertical_detachment_energy": {"eV": {"ωB97M-V": 1.41, "PBE0-D3(BJ)": 1.23, "r²SCAN-D4": 0.97, "B2GP-PLYP-D3(BJ)": 1.05}, "agreement": "They agree on its sign, and span 0.44 eV (31% of ωB97M-V's).", "of_which_eV": {"spin–orbit": 0.0}}, "the_extra_electron's_orbital_in_the_relaxed_anion_in_ωB97M-V": {"percent_on": {"Nb 4d": 78, "O 2p": 12, "beyond the free atoms' filled and partly filled shells": 5}, "rms_radius_Å": 1.4, "without_that_electron_it_is_a": "singlet"}, "notes": ["At the neutral's structure, Nb(OEt)5⁻ isn't bound in these calculations, so no vertical affinity is given."]}, "breaking": {"a_threshold_is": "The least energy that an electron has to bring, for two parts at rest in their lowest forms. An ion can appear later than that, since no barrier or rate of breaking is calculated, and attachment happens only at the molecule's resonances, which aren't calculated either. A negative threshold means that the step gives out energy. To break a bond into neutrals or an ion pair, an electron usually has to excite the molecule first, which can take several eV more than the energy given. Only the breaks that are listed were calculated, and another, such as one within a ligand or the loss of H2 or HX, may need less.", "breaks": [{"parts": [{"species": "Nb(OEt)4", "name": "tetraethoxoniobium", "spins": {"Nb(OEt)4": "doublet", "Nb(OEt)4⁺": "singlet", "Nb(OEt)4⁻": "singlet"}, "in_ωB97M-V_eV": {"adiabatic ionisation energy": 4.84, "adiabatic electron affinity": 0.65}}, {"species": "OEt", "name": "ethoxyl radical", "spins": {"OEt": "doublet", "OEt⁺": "singlet", "OEt⁻": "singlet"}, "in_ωB97M-V_eV": {"adiabatic ionisation energy, to OEt⁺ (rearranged)": 6.28, "adiabatic electron affinity": 1.55}, "notes": ["OEt⁺ has 1 stretched or broken C–H bond (1.89 Å) and 1 new O–H contact at a bonding distance (0.98 Å).", "In the search's def2-SVP, the lowest form with the neutral's bonds is a triplet 3.9 eV higher, which may not be a minimum."]}], "thresholds": [{"bond dissociation energy at 0 K": "Nb(OEt)5 → Nb(OEt)4 + OEt", "eV": {"ωB97M-V": 3.76, "PBE0-D3(BJ)": 3.66, "r²SCAN-D4": 3.84, "B2GP-PLYP-D3(BJ)": 4.04}, "agreement": "They agree on its sign, and span 0.38 eV (10% of ωB97M-V's).", "of_which_eV": {"zero-point": -0.21, "spin–orbit": 0.0}}, {"dissociative ionisation": "e⁻ + Nb(OEt)5 → Nb(OEt)4⁺ + OEt + 2 e⁻", "eV": {"ωB97M-V": 8.61, "PBE0-D3(BJ)": 8.39, "r²SCAN-D4": 8.51, "B2GP-PLYP-D3(BJ)": 8.59}, "agreement": "They agree on its sign, and span 0.22 eV (3% of ωB97M-V's).", "of_which_eV": {"zero-point": -0.17, "spin–orbit": 0.0}, "dissociation_energy_of_Nb(OEt)5⁺_into_these_in_ωB97M-V_eV": 0.64}, {"dissociative ionisation": "e⁻ + Nb(OEt)5 → Nb(OEt)4 + OEt⁺ (rearranged) + 2 e⁻", "eV": {"ωB97M-V": 10.04, "PBE0-D3(BJ)": 10.06, "r²SCAN-D4": 10.28, "B2GP-PLYP-D3(BJ)": 10.33}, "agreement": "They agree on its sign, and span 0.29 eV (3% of ωB97M-V's).", "of_which_eV": {"zero-point": -0.09, "spin–orbit": 0.0}, "dissociation_energy_of_Nb(OEt)5⁺_into_these_in_ωB97M-V_eV": 2.08}, {"dissociative attachment": "e⁻ + Nb(OEt)5 → Nb(OEt)4⁻ + OEt", "eV": {"ωB97M-V": 3.12, "PBE0-D3(BJ)": 3.27, "r²SCAN-D4": 3.38, "B2GP-PLYP-D3(BJ)": 3.51}, "agreement": "They agree on its sign, and span 0.39 eV (12% of ωB97M-V's).", "of_which_eV": {"zero-point": -0.28, "spin–orbit": 0.0}, "dissociation_energy_of_Nb(OEt)5⁻_into_these_in_ωB97M-V_eV": 3.85}, {"dissociative attachment": "e⁻ + Nb(OEt)5 → Nb(OEt)4 + OEt⁻", "eV": {"ωB97M-V": 2.22, "PBE0-D3(BJ)": 2.2, "r²SCAN-D4": 2.34, "B2GP-PLYP-D3(BJ)": 2.44}, "agreement": "They agree on its sign, and span 0.24 eV (11% of ωB97M-V's).", "of_which_eV": {"zero-point": -0.2, "spin–orbit": 0.0}, "dissociation_energy_of_Nb(OEt)5⁻_into_these_in_ωB97M-V_eV": 2.95}, {"ion pair": "e⁻ + Nb(OEt)5 → Nb(OEt)4⁺ + OEt⁻ + e⁻", "eV": {"ωB97M-V": 7.06, "PBE0-D3(BJ)": 6.93, "r²SCAN-D4": 7.01, "B2GP-PLYP-D3(BJ)": 6.98}, "agreement": "They agree on its sign, and span 0.13 eV (2% of ωB97M-V's).", "of_which_eV": {"zero-point": -0.17, "spin–orbit": 0.0}}]}], "notes": ["In ωB97M-V the lowest dissociative ionisation here is e⁻ + Nb(OEt)5 → Nb(OEt)4⁺ + OEt + 2 e⁻, at 8.61 eV. It's the lowest in the other methods too.", "In ωB97M-V the lowest dissociative attachment here is e⁻ + Nb(OEt)5 → Nb(OEt)4 + OEt⁻, at 2.22 eV. It's the lowest in the other methods too."]}, "structures": [{"species": "Nb(OEt)5", "spin": "singlet", "in_ωB97X-D3(BJ)": {"parts": [{"part": "Nb", "count": 1, "Hirshfeld_charge_e": 0.97}, {"part": "OEt", "count": 3, "distances_Å": {"Nb–O": 1.913}, "Hirshfeld_charge_e": -0.2}, {"part": "OEt", "count": 1, "distances_Å": {"Nb–O": 1.888}, "Hirshfeld_charge_e": -0.18}, {"part": "OEt", "count": 1, "distances_Å": {"Nb–O": 1.898}, "Hirshfeld_charge_e": -0.19}], "angles_degrees": {"O–Nb–O": [86, 89, 90, 93, 96, 118, 119, 122, 171]}, "zero_point_energy_eV": 9.652, "atoms_Å": "Nb 0.000 0.000 0.000; C -3.648 -0.599 0.063; C -2.630 -1.216 -0.884; O -1.361 -1.317 -0.266; H -4.640 -0.538 -0.413; H -3.739 -1.203 0.980; H -3.341 0.419 0.353; H -2.944 -2.233 -1.175; H -2.546 -0.613 -1.805; C 1.275 -3.388 2.049; C 0.286 -2.241 2.195; O 0.650 -1.162 1.375; H 2.291 -3.062 2.323; H 1.293 -3.747 1.008; H 0.992 -4.230 2.702; H 0.247 -1.902 3.247; H -0.731 -2.572 1.910; C -1.370 0.923 3.343; C -0.063 1.373 2.710; O -0.166 1.391 1.299; H -2.194 1.593 3.049; H -1.625 -0.098 3.018; H -1.295 0.927 4.443; H 0.761 0.703 3.012; H 0.194 2.395 3.041; C 3.640 0.277 0.244; C 2.881 -0.663 -0.679; O 1.598 -0.147 -0.994; H 3.745 1.272 -0.216; H 3.105 0.387 1.201; H 4.647 -0.118 0.456; H 3.424 -0.800 -1.629; H 2.764 -1.653 -0.205; C -1.123 3.324 -2.258; C -1.707 2.310 -1.287; O -0.885 1.175 -1.199; H -1.771 4.213 -2.325; H -0.125 3.644 -1.921; H -1.024 2.887 -3.263; H -2.717 2.003 -1.617; H -1.802 2.751 -0.277"}}, {"species": "Nb(OEt)5⁺", "spin": "doublet", "⟨S²⟩_in_ωB97M-V": 0.75, "starts_relaxed": {"by the learned potential": 35, "by DFT": 3}, "in_ωB97X-D3(BJ)": {"parts": [{"part": "Nb", "count": 1, "Hirshfeld_charge_e": 1.0, "Hirshfeld_spin": 0.0}, {"part": "OEt", "count": 1, "distances_Å": {"Nb–O": 1.861}, "Hirshfeld_charge_e": -0.08, "Hirshfeld_spin": 0.0}, {"part": "OEt", "count": 1, "distances_Å": {"Nb–O": 2.345}, "Hirshfeld_charge_e": 0.23, "Hirshfeld_spin": 0.96}, {"part": "OEt", "count": 1, "distances_Å": {"Nb–O": 1.834}, "Hirshfeld_charge_e": -0.06, "Hirshfeld_spin": 0.01}, {"part": "OEt", "count": 1, "distances_Å": {"Nb–O": 1.848}, "Hirshfeld_charge_e": -0.06, "Hirshfeld_spin": 0.03}, {"part": "OEt", "count": 1, "distances_Å": {"Nb–O": 1.824}, "Hirshfeld_charge_e": -0.04, "Hirshfeld_spin": 0.0}], "angles_degrees": {"O–Nb–O": [78, 80, 100, 102, 114, 118, 179]}, "zero_point_energy_eV": 9.565, "atoms_Å": "Nb 0.000 0.000 0.000; C -3.593 -0.495 0.397; C -2.711 -1.307 -0.531; O -1.343 -1.285 -0.086; H -4.640 -0.543 0.060; H -3.546 -0.886 1.425; H -3.288 0.564 0.404; H -3.018 -2.364 -0.556; H -2.744 -0.917 -1.561; C 1.743 -3.955 1.807; C 0.834 -3.049 1.006; O 0.968 -1.709 1.281; H 1.570 -3.828 2.886; H 2.800 -3.734 1.593; H 1.551 -5.006 1.545; H -0.254 -3.261 1.154; H 0.929 -3.170 -0.098; C -1.014 0.193 3.559; C 0.248 0.840 3.025; O 0.234 0.877 1.594; H -1.907 0.749 3.235; H -1.101 -0.850 3.214; H -0.996 0.187 4.660; H 1.149 0.285 3.331; H 0.346 1.881 3.368; C 3.485 0.674 -0.106; C 2.907 -0.225 -1.180; O 1.504 -0.431 -0.983; H 3.000 1.664 -0.115; H 3.355 0.228 0.893; H 4.562 0.824 -0.277; H 3.029 0.210 -2.185; H 3.385 -1.217 -1.180; C 0.317 2.148 -3.039; C -0.908 2.184 -2.147; O -0.745 1.309 -1.030; H 0.174 2.826 -3.893; H 1.212 2.476 -2.488; H 0.491 1.133 -3.430; H -1.814 1.862 -2.686; H -1.089 3.192 -1.742"}}, {"species": "Nb(OEt)5⁻", "spin": "doublet", "⟨S²⟩_in_ωB97M-V": 0.75, "starts_relaxed": {"by the learned potential": 35, "by DFT": 3}, "in_ωB97X-D3(BJ)": {"parts": [{"part": "Nb", "count": 1, "Hirshfeld_charge_e": 0.83, "Hirshfeld_spin": 0.8}, {"part": "OEt", "count": 2, "distances_Å": {"Nb–O": 1.976}, "Hirshfeld_charge_e": -0.35, "Hirshfeld_spin": 0.04}, {"part": "OEt", "count": 1, "distances_Å": {"Nb–O": 2.044}, "Hirshfeld_charge_e": -0.4, "Hirshfeld_spin": 0.05}, {"part": "OEt", "count": 1, "distances_Å": {"Nb–O": 1.944}, "Hirshfeld_charge_e": -0.32, "Hirshfeld_spin": 0.01}, {"part": "OEt", "count": 1, "distances_Å": {"Nb–O": 2.028}, "Hirshfeld_charge_e": -0.41, "Hirshfeld_spin": 0.06}], "angles_degrees": {"O–Nb–O": [87, 88, 92, 96, 116, 122, 172]}, "zero_point_energy_eV": 9.55, "atoms_Å": "Nb 0.000 0.000 0.000; C -3.627 -0.465 0.288; C -2.667 -1.363 -0.487; O -1.397 -1.393 0.109; H -4.636 -0.474 -0.162; H -3.706 -0.798 1.337; H -3.250 0.570 0.281; H -3.068 -2.399 -0.513; H -2.602 -1.002 -1.530; C 1.246 -3.256 1.085; C 0.699 -2.205 2.053; O 0.888 -0.899 1.606; H 2.331 -3.125 0.935; H 0.746 -3.161 0.108; H 1.070 -4.279 1.466; H 1.196 -2.336 3.041; H -0.381 -2.411 2.207; C -1.245 1.062 3.299; C -0.090 1.692 2.525; O -0.284 1.582 1.140; H -2.202 1.527 3.010; H -1.300 -0.013 3.070; H -1.109 1.183 4.389; H 0.853 1.203 2.831; H -0.013 2.769 2.785; C 3.371 0.986 0.032; C 2.929 -0.277 -0.702; O 1.589 -0.207 -1.101; H 3.220 1.874 -0.602; H 2.779 1.110 0.953; H 4.438 0.930 0.311; H 3.560 -0.426 -1.602; H 3.084 -1.150 -0.040; C 0.122 2.952 -1.978; C -1.217 2.296 -1.636; O -1.108 0.924 -1.425; H -0.007 4.025 -2.211; H 0.815 2.865 -1.126; H 0.584 2.451 -2.845; H -1.932 2.488 -2.466; H -1.631 2.796 -0.734"}}], "notes_on_the_results": {"doubts": ["OEt keeps 1 imaginary mode, of up to 64i cm⁻¹, which pushing the atoms that way didn't remove."]}, "run_times": ["ωB97X-D3(BJ) relaxations of a neutral species, with its vibrations, and its single points in four functionals and with spin–orbit coupling, and its ions at that structure, its Hartree–Fock orbitals and its dipole in small fields, in PySCF (41 atoms): 2,751 s on 32 vCPUs (AMD EPYC).", "search over the ions' shapes, conformers and spins, with the learned potential OrbMol-v2, 3 runs (8 to 41 atoms): 68 to 596 s each on 4 vCPUs (AMD EPYC, Intel Xeon).", "ωB97X-D3(BJ) relaxations of a cation, with its vibrations, and its single points in four functionals and with spin–orbit coupling, in PySCF (41 atoms): 5,480 s on 32 vCPUs (AMD EPYC).", "ωB97X-D3(BJ) relaxations of an anion, with its vibrations, and its single points in four functionals and with spin–orbit coupling, in PySCF (41 atoms): 10,563 s on 32 vCPUs (AMD EPYC).", "ωB97X-D3(BJ) relaxations of a neutral species, with its vibrations, and its single points in four functionals and with spin–orbit coupling, and its ions at that structure, its Hartree–Fock orbitals and its dipole in small fields, in PySCF (33 atoms): 3,422 s on 16 vCPUs (AMD EPYC).", "ωB97X-D3(BJ) relaxations of a cation, with its vibrations, and its single points in four functionals and with spin–orbit coupling, in PySCF (33 atoms): 2,164 s on 16 vCPUs (AMD EPYC).", "ωB97X-D3(BJ) relaxations of an anion, with its vibrations, and its single points in four functionals and with spin–orbit coupling, in PySCF (33 atoms): 6,947 s on 16 vCPUs (AMD EPYC).", "ωB97X-D3(BJ) relaxations of a neutral species, with its vibrations, and its single points in four functionals and with spin–orbit coupling, and its ions at that structure, its Hartree–Fock orbitals and its dipole in small fields, in PySCF (8 atoms): 363 s on 4 vCPUs (AMD EPYC).", "ωB97X-D3(BJ) relaxations of a cation, with its vibrations, and its single points in four functionals and with spin–orbit coupling, in PySCF (8 atoms): 271 s on 4 vCPUs (AMD EPYC).", "ωB97X-D3(BJ) relaxations of an anion, with its vibrations, and its single points in four functionals and with spin–orbit coupling, in PySCF (8 atoms): 289 s on 4 vCPUs (AMD EPYC)."]}